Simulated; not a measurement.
{"formula": "CaAl3", "space_group": "Pmmn", "property": "orbital make-up of the electronic states", "method": {"name": "r²SCAN, with Löwdin's projections of the states", "program": "our DFT code", "known_error": "In our tests on 61 crystals, our DFT code and VASP agreed within 0.05 eV on a centre and 1 point on a share nine times in ten, but another choice of orbitals often changes a share by 10 to 60% of itself, and typically moves a centre by 0.1 eV, or by 0.3 for an early metal's d and 0.7 for a metal's p."}, "notes": ["Our DFT code projects the states on free atoms' orbitals, made orthogonal by Löwdin's method, and our own script averages over energy, so counts and shares are approximate.", "A shell's centre is the mean energy of the middle 80% of its filled states, over all its element's atoms, and its marks are the means around their 10% and 90% points. Its count includes its share of the bonds, so a formally empty shell has one too.", "Energies are from the Fermi level, and states are counted down to −17 eV. A shell may have gaps between its marks, so its centre is a mean and needn't be a level. Weight in a distant band can pull a mark far out, and the centre too.", "Densities of states are of both spins, and are converged to about 5%, except beside narrow peaks and in dips. Those at the Fermi level are averaged over about 0.1 eV, so beside a steep edge they take in its tail.", "The rest of the states lies in shells that aren't named, such as most elements' outer s, or in no orbital, as between the atoms. Most metals' empty p shells aren't projected on, so their neighbours' counts and shares take in part of that weight.", "The empty d shell of Ca is projected on for the shares, and not for the counts.", "The d shell of Ca is wide enough to take in part of the neighbours' states, so its weight at the Fermi level can be too high."], "structure": {"origin_choice": 2, "cell": {"a": 4.388, "b": 5.867, "c": 6.632}, "sites": [["Ca", "2a", 0.25, 0.25, 0.0837], ["Al", "2b", 0.25, 0.75, 0.2773], ["Al", "4e", 0.25, 0.508, 0.6307]], "relaxed_in": "r²SCAN", "starting_structure": "a calculated one from the Alexandria database"}, "values": {"filled_shells": {"Al 3p": {"electrons_per_atom": 2.4, "centre_eV": -3.2, "lower_mark_eV": -7.3, "upper_mark_eV": -0.7}}, "states_at_the_fermi_level_per_eV_per_atom": 0.36, "mean_states_per_eV_per_atom_in_ranges_from_the_fermi_level": {"−1.5 to 0 eV": 0.41, "−0.3 to 0 eV": 0.33, "0 to 0.3 eV": 0.38, "0 to 1.5 eV": 0.45}, "shares_at_the_fermi_level_percent": {"Al 3p": 55, "Ca 3d": 26, "the rest": 19}, "states_at_the_fermi_level_per_eV_per_atom_of_its_element": {"Ca 3d": 0.37, "Al 3p": 0.26}}, "ground_state": {"method": "r²SCAN", "program": "our DFT code", "energy_above_hull_meV_per_atom": 56, "magnetic_order": "none"}, "notes_on_the_results": {"notes": ["Within 1.5 eV of the Fermi level the density of states, per eV and atom and averaged over about 0.1 eV, is highest (0.72) at the upper end of that range. Within 1.5 eV of the Fermi level it is lowest (0.32) at −0.20 eV.", "The remaining notes are on the crystal's structure and ground state.", "Another structure of this formula, one from Alexandria in space group P6_3/mmc, lies 44 meV per atom below the crystal."]}, "run_times": {"this_property": ["Our DFT code, r²SCAN single point with density of states, 2 runs (8 atoms, 288 k-points, 1,650-point k-mesh for the density of states): 8 to 13 s each on 16 vCPUs.", "Of these, the runs added for the analysis of the shells (methods run: r²SCAN) used 2.1 vCPU-minutes.", "Of these, the runs added for the analysis of the Fermi level (methods run: r²SCAN) used 3.5 vCPU-minutes.", "A calculation may also rest on runs that weren't added for it."]}}